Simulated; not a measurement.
{"title": "HF breaking the Si–O back bond of (*O)₂Si(OH)₂, with NH₃ as the proton's relay, on α-quartz SiO₂(0001) with 9.7 geminal silanols per nm²", "sort": "cleavage of a back bond", "process": "chemical etching, by neutral molecules or atoms in a vacuum, with no ions, light or solvent", "equation": "(*O)₂Si(OH)₂ + HF(g) + NH₃(g) → (*O)SiF(OH)₂ + *OH + NH₃(g)", "notation": "A star marks an atom that is bound to the rest of the solid, a dot a dangling bond, and (g) one molecule or atom in the gas.", "surface": "α-quartz SiO₂(0001) with 9.7 geminal silanols per nm².", "molecules": ["HF, hydrogen fluoride", "NH₃, ammonia"], "series": [{"series": "A molecule breaks one of a surface atom's bonds (the proton's relay: NH₃; the surface: α-quartz SiO₂(0001) with 9.7 geminal silanols per nm²; the site: 1; the bond: to *O (a back bond); the atom's end groups: (OH)₂; the atom's bonds to the solid: 2)", "what_changes": "the etchant", "here": "HF"}, {"series": "A molecule breaks one of a surface atom's bonds (the etchant: HF; the surface: α-quartz SiO₂(0001) with 9.7 geminal silanols per nm²; the site: 1; the bond: to *O (a back bond); the atom's end groups: (OH)₂; the atom's bonds to the solid: 2)", "what_changes": "the proton's relay", "here": "NH₃"}, {"series": "A molecule breaks one of a surface atom's bonds (the etchant: HF; the proton's relay: NH₃; the surface: α-quartz SiO₂(0001) with 9.7 geminal silanols per nm²; the site: 1; the bond: to *O (a back bond); the atom's bonds to the solid: 2)", "what_changes": "the atom's end groups", "here": "(OH)₂"}, {"series": "A molecule breaks one of a surface atom's bonds (the etchant: HF; the proton's relay: NH₃; the atom's end groups: (OH)₂; the atom's bonds to the solid: 2; the kind of bond: one to the solid)", "what_changes": "the surface and its site", "here": "α-quartz SiO₂(0001) with 9.7 geminal silanols per nm²; site 1; (*O)₂Si(OH)₂; bond to *O (a back bond)"}], "method": {"slab": "The slab was cut from the bulk crystal, with five planes of Si. Its lowest layers are held at the bulk's places, and their cut bonds are capped with OH. Its top was annealed with the learned potential PET-MAD-S 1.6, and r²SCAN+rVV10 then chose among several forms. For this record DFT relaxed all but the 56 held atoms of the slab's 147 (Si₃₅H₂₈O₈₄), in a periodic cell of 12.88 by 12.88 Å at 120° (1.44 nm²) that is 27.5 Å high.", "dft": "Plane-wave PAW DFT, with a cutoff of 570 eV (around which the plane waves fade out), the Γ point alone, Gaussian smearing of 0.01 eV and a dipole correction. Each gas is one molecule in a box, at the same cutoff. Structures were converged on r²SCAN+rVV10's own forces, to 0.03 eV/Å unless a doubt says otherwise, by our optimiser, in which a learned potential only chooses the next point. Each energy is then a single point with a search for lower electronic states, magnetic ones included. The values in HSE06-D3(BJ), rev-vdW-DF2, RPBE and ωB97M-V are such single points on r²SCAN+rVV10's structures, and not those methods' own minima or saddles. RPBE has no dispersion term, so can put a state that dispersion binds, as it does a large adsorbed molecule, far too high.", "search": "Paths were searched with the potential PET-MAD (PET-MAD-S 1.6, learned from r²SCAN without spin), with D3(BJ) added. From 2 choices of reacting atoms it relaxed 158 poses with the bonds half made, tried to climb from 9 of them to saddles, and drove the bonds from 16 other starts, and found 4 paths, repeats included. 4 of the lowest paths were then tried in DFT. The record gives one that runs downhill from the gas if there is one, and otherwise the lowest, preferring those without side reactions. Each saddle has a negative curvature in DFT, and was followed down on both sides. A lower path, or another reaction altogether, may exist. Any barrier between the gas and the path's start wasn't searched for in DFT. Beside those counts, a second search from 31 new starts, with another learned potential, offered DFT two further paths. The lowest product was also sought by a second search, from new starts. Adsorbed forms were then sought again, by 236 relaxations on PET-MAD, this time also keeping those in which a proton passes to a base. DFT relaxed 2 of the new forms. DFT also relaxed an adsorbed form that an earlier search had met on this surface, for this step or another. That gave the adsorbed complex.", "clusters": "A value “on a cluster” is the slab's in ωB97M-V, plus the named method's less ωB97M-V's on H10FNO4Si2, which is cut from each structure around the reacting atoms, with H on its 4 cut bonds. A gas is its own cluster. Those runs are the DFT code's, all-electron and scalar-relativistic, with the functionals in x2c-TZVPPall with added diffuse functions, and with no counterpoise correction. CCSD(T) is on restricted Hartree–Fock orbitals, with a frozen core and frozen natural orbitals, in x2c-TZVPPall, and MP2 adds the step to x2c-QZVPPall with diffuse functions, without extrapolating. Whatever the cluster leaves out, such as most of a molecule's binding by dispersion, stays the hybrid's. As a test of the cut, the change from r²SCAN+rVV10 to ωB97M-V in the barrier differs by 0.00 eV between cluster and slab, or 0% of that value. The lowest product has a cluster of its own, around its reacting atoms and any other changed bonds, which is cut from the surface before the step too. No test of that cut is given.", "zero_point_terms": "They are harmonic, from the vibrations of 14 atoms at and around the reacting bonds, with all the others held.", "warnings": "The optimiser's points go through the program's interface for dynamics, which can warn of a trajectory's energy whenever the search jumps to an unrelated structure. A real change of electronic state at a given structure shows against its single point, and is then listed as a doubt."}, "known_errors": ["Where 17 saddles from the same search were set against experiments, mostly for small molecules on silicon and metals, r²SCAN+rVV10's energy from the gas was off by 0.38 eV on average (70% of their mean size), and too low in 16. Against seven measured activation energies of eliminations from silanes, halodisilanes and germanes in the gas, r²SCAN+rVV10 with zero-point terms was off by 0.18 eV on average (8%), and missed our mark on the changes between like reactions (0.28 eV off, or about 100% of their mean size). On those molecules ωB97M-V (7%) and CCSD(T) (5%) met our marks. The highest step of one atom's removal didn't predict the measured activation energies of eight whole etches of Si and SiO₂, and missed our mark. Three of those, all by halogens or their atoms, had a stage for which no path to a stable product was found, and the other five were off by 0.8 eV on average (about 80%).", "In a random 44 steps with a whole barrier, a harder search from another seed moved that by a mean 0.04 eV (3%), and lowered no highest saddle by over 0.05 eV, but in two it found only a barrier 0.3 or 0.5 eV (5 or 48%) higher. Of eight with a partial or stray path, it lowered one by 1.05 eV (75% of those barriers' mean). Of 11 with no barrier, it gave a saddle in one. ", "Energies are electronic ones, extrapolated to no smearing, with no zero-point, thermal or entropy terms and no spin–orbit coupling. They hold for this slab and coverage, and the slab's size wasn't varied for this case.", "A lower adsorbed form may still lie nearby. "], "doubts": ["Some of these results are doubtful; see the notes after them."], "reacting_bonds": {"mechanism_searched": "The reacting Si atom gains F, and the O atom from which it parts gains H. The proton goes by way of NH₃, which takes it and gives up one of its own.", "site_and_mechanism": "by a relay", "bonds_to_form": ["Si85–F148", "N150–H149", "O78–H151"], "bonds_to_break": ["F148–H149", "N150–H151", "Si85–O78"]}, "outcome": "Two saddles were found on the path. The step's largest rise is from the adsorbed complex to the products apart.", "values": [{"quantity": "barrier", "definition": "The energy of saddle 1 less that of the adsorbed complex. It's the path's largest rise from a minimum to a later saddle. The path itself starts 0.25 eV above the latter, and no barrier between those two was calculated.", "eV": {"r²SCAN+rVV10": 1.44, "CCSD(T) on a cluster": 1.5, "HSE06-D3(BJ)": 1.63, "rev-vdW-DF2": 1.56, "RPBE": 1.97, "ωB97M-V": 1.42}, "agreement": "The slab's 4 methods with dispersion span 0.21 eV, or 15% of r²SCAN+rVV10's value.", "zero_point_term_to_add_eV": {"r²SCAN+rVV10": 0.07}}, {"quantity": "saddle's energy from the gas", "definition": "The energy of saddle 1 less that of the reactants apart. It's negative where the saddle lies below the gas's level.", "eV": {"r²SCAN+rVV10": 0.01, "CCSD(T) on a cluster": 0.44, "HSE06-D3(BJ)": 0.31, "rev-vdW-DF2": 0.21, "RPBE": 1.25, "ωB97M-V": 0.27}, "agreement": "The slab's 4 methods with dispersion agree on the sign, and span 0.30 eV.", "zero_point_term_to_add_eV": {"r²SCAN+rVV10": 0.29}}, {"quantity": "reverse barrier", "definition": "The energy of saddle 1 less that of intermediate 1. It's the largest such rise on the way back from the path's end.", "eV": {"r²SCAN+rVV10": 0.71, "CCSD(T) on a cluster": 0.76, "HSE06-D3(BJ)": 0.76, "rev-vdW-DF2": 0.67, "RPBE": 0.69, "ωB97M-V": 0.7}, "agreement": "The slab's 4 methods with dispersion span 0.09 eV, or 13% of r²SCAN+rVV10's value.", "zero_point_term_to_add_eV": {"r²SCAN+rVV10": -0.02}}, {"quantity": "largest rise", "definition": "Each method's own largest rise from one state to a later one, between the reactants and the products, among the states that it calculated. In r²SCAN+rVV10 it's from the adsorbed complex to the products apart. In r²SCAN+rVV10 its surface after the step lies 0.75 eV above the lowest product found, so a better way to the gas may need up to that much less.", "eV": {"r²SCAN+rVV10": 1.86, "CCSD(T) on a cluster": 1.6, "HSE06-D3(BJ)": 1.92, "rev-vdW-DF2": 1.94, "RPBE": 1.97, "ωB97M-V": 1.66}, "agreement": "The slab's 4 methods with dispersion span 0.28 eV, or 15% of r²SCAN+rVV10's value.", "zero_point_term_to_add_eV": {"r²SCAN+rVV10": -0.13}}, {"quantity": "adsorption energy", "definition": "The energy of the adsorbed complex less that of the reactants apart. It's negative where the gas binds, and includes a proton's move to a base. Only places near the reacting sites were searched.", "eV": {"r²SCAN+rVV10": -1.43, "CCSD(T) on a cluster": -1.07, "HSE06-D3(BJ)": -1.33, "rev-vdW-DF2": -1.35, "RPBE": -0.72, "ωB97M-V": -1.15}, "agreement": "The slab's 4 methods with dispersion agree on the sign, and span 0.28 eV, or 20% of r²SCAN+rVV10's value. RPBE, without dispersion, has the same sign as r²SCAN+rVV10.", "zero_point_term_to_add_eV": {"r²SCAN+rVV10": 0.22}}, {"quantity": "reaction energy", "definition": "The energy of the products apart less that of the reactants apart. It's negative where the step releases energy. The surface after was relaxed from this path's end, and may not be in its lowest form.", "eV": {"r²SCAN+rVV10": 0.43, "CCSD(T) on a cluster": 0.54, "HSE06-D3(BJ)": 0.59, "rev-vdW-DF2": 0.59, "RPBE": 0.86, "ωB97M-V": 0.51}, "agreement": "The slab's 4 methods with dispersion agree on the sign, and span 0.16 eV, or 37% of r²SCAN+rVV10's value. RPBE, without dispersion, has the same sign as r²SCAN+rVV10.", "zero_point_term_to_add_eV": {"r²SCAN+rVV10": 0.1}}, {"quantity": "reaction energy to the lowest product found", "definition": "The same equation's energy, to the lowest product of a separate search over sites and conformers, which a learned potential proposed and DFT relaxed. No path to that product was calculated. This case's series take this value. Its route or site: by a relay. In it O77 is bonded to H151 and Si70; Si85 is bonded to F148, O140, O120 and O78; F148 is bonded to Si85; H151 is bonded to O77.", "eV": {"r²SCAN+rVV10": -0.32, "CCSD(T) on a cluster": -0.19, "HSE06-D3(BJ)": -0.14, "rev-vdW-DF2": -0.18, "RPBE": 0.05, "ωB97M-V": -0.23}, "agreement": "The slab's 4 methods with dispersion agree on the sign, and span 0.18 eV, or 56% of r²SCAN+rVV10's value. RPBE, without dispersion, has the opposite sign to r²SCAN+rVV10."}, {"quantity": "reaction energy before anything leaves", "definition": "The energy of the path's end less that of the reactants apart.", "eV": {"r²SCAN+rVV10": -0.24, "CCSD(T) on a cluster": -0.03, "HSE06-D3(BJ)": 0.04, "rev-vdW-DF2": 0.03, "RPBE": 0.78, "ωB97M-V": -0.08}, "agreement": "The slab's 4 methods with dispersion disagree on the sign, and span 0.28 eV, or 117% of r²SCAN+rVV10's value. RPBE, without dispersion, has the opposite sign to r²SCAN+rVV10.", "zero_point_term_to_add_eV": {"r²SCAN+rVV10": 0.19}}, {"quantity": "desorption energy of what leaves", "definition": "The energy of the products apart less that of the path's end. It includes the surface's relaxation afterwards, and no barrier to it was searched for. In r²SCAN+rVV10 its surface after the step lies 0.75 eV above the lowest product found, so a better way to the gas may need up to that much less.", "eV": {"r²SCAN+rVV10": 0.66, "CCSD(T) on a cluster": 0.57, "HSE06-D3(BJ)": 0.55, "rev-vdW-DF2": 0.56, "RPBE": 0.08, "ωB97M-V": 0.59}, "agreement": "The slab's 4 methods with dispersion agree on the sign, and span 0.11 eV, or 17% of r²SCAN+rVV10's value. RPBE, without dispersion, has the same sign as r²SCAN+rVV10.", "zero_point_term_to_add_eV": {"r²SCAN+rVV10": -0.1}}], "rate_constants": {"about": "log₁₀ of rates in s⁻¹ over one saddle at one site, by harmonic transition-state theory. Each takes its method's energies, and r²SCAN+rVV10's quantum vibrations of the atoms that the zero-point terms cover, with those under 50 cm⁻¹ raised to that. The spread is that of the methods with dispersion. It isn't the whole error, since tunnelling, other paths, anharmonic motion and the other atoms' entropy are left out. None is given where a barrier is too low for the theory, or from a molecule that the method binds by under 3kT. They haven't been checked against measurements, and aren't rates of growth or etching.", "tables": [{"of": "From the adsorbed complex over saddle 1. The products lie above this saddle, so the whole step can be far slower.", "rates": [{"celsius": 25, "log10_per_second": {"r²SCAN+rVV10": -13.0, "CCSD(T) on a cluster": -14.1, "HSE06-D3(BJ)": -16.2, "rev-vdW-DF2": -15.0, "RPBE": -21.9, "ωB97M-V": -12.7}, "spread_in_decades": 3.5}, {"celsius": 250, "log10_per_second": {"r²SCAN+rVV10": -2.0, "CCSD(T) on a cluster": -2.6, "HSE06-D3(BJ)": -3.8, "rev-vdW-DF2": -3.1, "RPBE": -7.0, "ωB97M-V": -1.8}, "spread_in_decades": 2.0}, {"celsius": 600, "log10_per_second": {"r²SCAN+rVV10": 3.9, "CCSD(T) on a cluster": 3.5, "HSE06-D3(BJ)": 2.8, "rev-vdW-DF2": 3.2, "RPBE": 0.8, "ωB97M-V": 4.0}, "spread_in_decades": 1.2}]}, {"of": "Backwards from intermediate 1 over saddle 1. The molecule can desorb instead, so this doesn't rank gases by how readily they react.", "rates": [{"celsius": 25, "log10_per_second": {"r²SCAN+rVV10": 1.3, "CCSD(T) on a cluster": 0.4, "HSE06-D3(BJ)": 0.5, "rev-vdW-DF2": 2.0, "RPBE": 1.6, "ωB97M-V": 1.4}, "spread_in_decades": 1.6}, {"celsius": 250, "log10_per_second": {"r²SCAN+rVV10": 6.5, "CCSD(T) on a cluster": 6.0, "HSE06-D3(BJ)": 6.0, "rev-vdW-DF2": 6.9, "RPBE": null, "ωB97M-V": 6.6}, "spread_in_decades": 0.9}, {"celsius": 600, "log10_per_second": {"r²SCAN+rVV10": 9.2, "CCSD(T) on a cluster": 8.9, "HSE06-D3(BJ)": 9.0, "rev-vdW-DF2": 9.5, "RPBE": null, "ωB97M-V": 9.3}, "spread_in_decades": 0.6}]}]}, "notes": ["In the adsorbed complex a proton is already shared or has passed to a base, and no other bond has changed. That is the lowest state found before the highest saddle."], "states": {"about": "All of these are r²SCAN+rVV10's, unless a key names another method. An atom's number is its place in the cell, and a bonded neighbour is any atom within about 1.3 times the sum of the covalent radii, which at a saddle can be a mere contact. Energies count from the surface before the step, with any arriving gas far away. An imaginary wavenumber is from DFT's curvature along a direction that the optimiser's model gave, so its size is a lower limit. Stiff vibrations are the harmonic ones above 1300 cm⁻¹, of the atoms around the reacting bonds alone. A slab's gap and edges are those of the whole thin slab at its k-points, surface states and underside included, so they aren't the material's own. Where a molecule has no bound empty level, its LUMO is a state of its box. The dipole is the whole cell's, and is positive where its positive end is on top.", "in_order": [{"state": "the surface before the step", "is": "a minimum", "lengths_Å": {"Si85–O78": 1.62}, "stiff_vibrations_per_cm": [3458, 3599], "bonded_neighbours_Å": {"O78": "Si66 1.62, Si85 1.62", "Si85": "O140 1.62, O78 1.62, O77 1.62, O120 1.64"}, "bader_charges_e": {"O78": -1.68, "Si85": 3.35}, "gap_eV": {"r²SCAN+rVV10": 6.47, "HSE06-D3(BJ)": 7.65}, "band_edges_from_the_vacuum_eV": {"r²SCAN+rVV10": {"highest_filled": -8.38, "lowest_empty": -1.91}, "HSE06-D3(BJ)": {"highest_filled": -9.3, "lowest_empty": -1.64}}, "dipole_e_Å": -0.06, "angles_deg": {"Si85–O78–Si66": 138}}, {"state": "the first arriving gas", "is": "a molecule of HF", "lengths_Å": {"F148–H149": 0.92}, "stiff_vibrations_per_cm": [4095], "bonded_neighbours_Å": {"F148": "H149 0.92", "H149": "F148 0.92"}, "bader_charges_e": {"F148": -0.72, "H149": 0.72}, "homo_lumo_gap_eV": {"r²SCAN+rVV10": 9.73, "HSE06-D3(BJ)": 10.74}}, {"state": "the second arriving gas", "is": "a molecule of NH₃", "lengths_Å": {"N150–H151": 1.01}, "stiff_vibrations_per_cm": [1670, 1671, 3475, 3592, 3594], "bonded_neighbours_Å": {"N150": "H153 1.01, H151 1.01, H152 1.01", "H151": "N150 1.01"}, "bader_charges_e": {"N150": -1.05, "H151": 0.35}, "homo_lumo_gap_eV": {"r²SCAN+rVV10": 6.23, "HSE06-D3(BJ)": 6.76}}, {"state": "the adsorbed complex", "is": "a minimum off the path, the lowest that was found before the step's heavy atoms react, which may lie at another site", "energy_eV": -1.43, "lengths_Å": {"N150–H149": 1.12, "F148–H149": 1.35, "N150–H151": 1.03, "F148–H130": 1.49, "F148–H141": 1.55}, "bonded_neighbours_Å": {"H130": "O123 1.00", "H141": "O134 1.00", "F148": "none", "H149": "N150 1.12", "N150": "H153 1.01, H152 1.02, H151 1.03, H149 1.12", "H151": "N150 1.03"}, "bader_charges_e": {"H130": 0.68, "H141": 0.67, "F148": -0.79, "H149": 0.6, "N150": -1.13, "H151": 0.49, "sum over the atoms from the gas": 0.06}, "gap_eV": {"r²SCAN+rVV10": 6.3, "HSE06-D3(BJ)": 7.43}, "dipole_e_Å": 0.47}, {"state": "the path's start", "is": "a minimum", "energy_eV": -1.18, "lengths_Å": {"Si85–F148": 4.14, "N150–H149": 1.43, "O78–H151": 3.37, "F148–H149": 1.04, "N150–H151": 1.02, "Si85–O78": 1.62}}, {"state": "saddle 1", "is": "a saddle", "energy_eV": 0.01, "lengths_Å": {"Si85–F148": 2.23, "N150–H149": 1.05, "O78–H151": 2.75, "F148–H149": 1.79, "N150–H151": 1.04, "Si85–O78": 1.66}, "angles_deg": {"H149–F148–Si85": 79, "O78–Si85–F148": 75, "F148–H149–N150": 162, "H151–N150–H149": 109, "N150–H151–O78": 92, "Si85–O78–H151": 103}, "imaginary_wavenumber_per_cm": 167, "bonded_neighbours_Å": {"O78": "Si66 1.62, Si85 1.66", "Si85": "O77 1.62, O140 1.64, O78 1.66, O120 1.67, F148 2.23", "F148": "Si85 2.23", "H149": "N150 1.05", "N150": "H153 1.02, H152 1.02, H151 1.04, H149 1.05", "H151": "N150 1.04"}, "bader_charges_e": {"O78": -1.68, "Si85": 3.33, "F148": -0.82, "H149": 0.53, "N150": -1.09, "H151": 0.52}, "gap_eV": {"r²SCAN+rVV10": 6.15, "HSE06-D3(BJ)": 7.09}, "dipole_e_Å": 0.74}, {"state": "intermediate 1", "is": "a minimum", "energy_eV": -0.7, "lengths_Å": {"Si85–F148": 1.71, "N150–H149": 1.05, "O78–H151": 2.76, "F148–H149": 3.45, "N150–H151": 1.03, "Si85–O78": 1.67}, "bonded_neighbours_Å": {"O78": "Si66 1.61, Si85 1.67", "Si85": "O77 1.65, O78 1.67, O140 1.70, O120 1.74, F148 1.71", "F148": "Si85 1.71", "H149": "N150 1.05", "N150": "H153 1.01, H151 1.03, H152 1.04, H149 1.05", "H151": "N150 1.03"}, "bader_charges_e": {"O78": -1.68, "Si85": 3.36, "F148": -0.88, "H149": 0.53, "N150": -1.13, "H151": 0.49}, "gap_eV": {"r²SCAN+rVV10": 5.84, "HSE06-D3(BJ)": 6.9}, "dipole_e_Å": 0.64}, {"state": "saddle 2", "is": "a saddle", "energy_eV": -0.07, "lengths_Å": {"Si85–F148": 1.66, "N150–H149": 1.02, "O78–H151": 1.13, "F148–H149": 2.82, "N150–H151": 1.43, "Si85–O78": 1.99}, "angles_deg": {"H149–F148–Si85": 89, "O78–Si85–F148": 78, "F148–H149–N150": 99, "H151–N150–H149": 112, "N150–H151–O78": 166, "Si85–O78–H151": 97}, "imaginary_wavenumber_per_cm": 208, "bonded_neighbours_Å": {"O78": "H151 1.13, Si66 1.64, Si85 1.99", "Si85": "O77 1.64, O140 1.65, O120 1.68, O78 1.99, F148 1.66", "F148": "Si85 1.66", "H149": "N150 1.02", "N150": "H153 1.02, H152 1.02, H149 1.02", "H151": "O78 1.13"}, "bader_charges_e": {"O78": -1.55, "Si85": 3.35, "F148": -0.88, "H149": 0.41, "N150": -1.11, "H151": 0.6}, "gap_eV": {"r²SCAN+rVV10": 5.69, "HSE06-D3(BJ)": 6.86}, "dipole_e_Å": 0.31}, {"state": "the path's end", "is": "a minimum", "energy_eV": -0.24, "lengths_Å": {"Si85–F148": 1.59, "N150–H149": 1.01, "O78–H151": 1.01, "F148–H149": 2.49, "N150–H151": 1.72, "Si85–O78": 2.93}, "stiff_vibrations_per_cm": [1653, 1661, 2897, 3466, 3580, 3584, 3586, 3727], "bonded_neighbours_Å": {"O78": "H151 1.01, Si66 1.60", "Si85": "F148 1.59, O140 1.62, O77 1.63, O120 1.64", "F148": "Si85 1.59", "H149": "N150 1.01", "N150": "H153 1.01, H149 1.01, H152 1.01", "H151": "O78 1.01"}, "bader_charges_e": {"O78": -1.51, "Si85": 3.35, "F148": -0.88, "H149": 0.39, "N150": -1.1, "H151": 0.64}, "gap_eV": {"r²SCAN+rVV10": 6.3, "HSE06-D3(BJ)": 7.36}, "dipole_e_Å": 0.24}, {"state": "the surface after the step", "is": "a minimum", "lengths_Å": {"Si85–F148": 1.59, "O78–H151": 0.97, "Si85–O78": 3.02}, "stiff_vibrations_per_cm": [3545, 3656, 3688], "bonded_neighbours_Å": {"O78": "H151 0.97, Si66 1.62", "Si85": "F148 1.59, O140 1.61, O77 1.63, O120 1.63", "F148": "Si85 1.59", "H151": "O78 0.97"}, "bader_charges_e": {"O78": -1.45, "Si85": 3.35, "F148": -0.87, "H151": 0.62}, "gap_eV": {"r²SCAN+rVV10": 6.38, "HSE06-D3(BJ)": 7.59}, "band_edges_from_the_vacuum_eV": {"r²SCAN+rVV10": {"highest_filled": -8.33, "lowest_empty": -1.95}, "HSE06-D3(BJ)": {"highest_filled": -9.28, "lowest_empty": -1.68}}, "dipole_e_Å": -0.09}, {"state": "the leaving gas", "is": "a molecule of NH₃", "lengths_Å": {"N150–H149": 1.01}, "stiff_vibrations_per_cm": [1669, 1669, 3474, 3591, 3592], "bonded_neighbours_Å": {"H149": "N150 1.01", "N150": "H149 1.01, H153 1.01, H152 1.01"}, "bader_charges_e": {"H149": 0.35, "N150": -1.05}, "homo_lumo_gap_eV": {"r²SCAN+rVV10": 6.23, "HSE06-D3(BJ)": 6.76}}]}, "structures": {"about": "Positions in Å of the reacting groups and the atoms that hold them, with the vacuum along +z. The minima and saddles are r²SCAN+rVV10's. The slab is periodic in its plane, so two bonded atoms may be printed a cell apart.", "the path's start": "Si66 4.17 0.99 12.50; O77 1.50 -1.01 12.96; O78 3.71 0.16 13.80; Si85 2.44 -0.75 14.26; O120 1.56 0.19 15.29; O140 3.08 -2.04 14.94; F148 5.00 -1.55 17.41; H149 4.51 -0.63 17.39; N150 3.88 0.65 17.36; H151 4.43 1.35 16.87; H152 2.97 0.59 16.90; H153 3.73 0.99 18.30", "saddle 1": "Si66 4.12 0.99 12.54; O77 1.68 -1.11 12.95; O78 3.61 0.33 13.92; Si85 2.30 -0.59 14.36; O120 1.36 0.69 14.87; O140 1.98 -1.52 15.67; F148 4.05 -1.95 14.59; H149 4.19 -0.97 16.08; N150 4.40 -0.19 16.74; H151 5.04 0.48 16.27; H152 3.52 0.26 16.98; H153 4.85 -0.56 17.57", "saddle 2": "Si66 4.16 1.00 12.56; O77 1.64 -1.14 13.08; O78 3.64 0.30 13.95; Si85 2.26 -0.97 14.59; O120 1.63 0.41 15.30; O140 1.45 -1.94 15.66; F148 3.65 -1.86 14.78; H149 4.46 -0.10 16.83; N150 4.29 0.78 16.35; H151 4.04 0.59 14.96; H152 3.43 1.17 16.72; H153 5.05 1.41 16.57", "the path's end": "Si66 4.23 1.06 12.50; O77 1.43 -1.28 13.41; O78 3.94 0.21 13.83; Si85 1.70 -1.26 15.02; O120 1.34 0.24 15.58; O140 0.84 -2.29 15.92; F148 3.21 -1.65 15.34; H149 4.27 -0.08 16.94; N150 4.22 0.82 16.46; H151 4.05 0.55 14.77; H152 3.37 1.27 16.78; H153 5.00 1.38 16.79"}, "notes_on_the_results": {"doubts": ["Another proposed path, which might be lower, came to nothing in DFT. The path has a hump, beyond which no minimum was found."]}, "run_times": ["search for the lowest product with the learned potential PET-MAD and D3(BJ), 2 runs (149 to 153 atoms): 584 to 820 s each on 16 vCPUs (AMD EPYC).", "search for the step's paths with the learned potential PET-MAD and D3(BJ) (153 atoms): 6,019 s on 16 vCPUs (Intel Xeon).", "starts for a second search with the learned potential PET-MAD and D3(BJ) (153 atoms): 552 s on 8 vCPUs (AMD EPYC).", "searches for saddles and their ends with a learned potential, and not DFT (153 atoms): 303 s on one shared H100.", "single points on a second search's paths with the learned potential PET-MAD and D3(BJ) (153 atoms): 412 s on 4 vCPUs (AMD EPYC).", "r²SCAN+rVV10 relaxation, with the learned potential PET-MAD choosing the steps, 16 runs (147 to 153 atoms): 33 to 143 s each on 16 vCPUs (AMD EPYC, Intel Xeon).", "r²SCAN+rVV10 single point, with a search for lower electronic states, 21 runs (147 to 153 atoms): 50 to 187 s each on 16 vCPUs (AMD EPYC, Intel Xeon).", "r²SCAN+rVV10 relaxation of a molecule in the DFT code, with the learned potential PET-MAD choosing the steps, 4 runs (2 to 4 atoms): 11 to 21 s each on 8 vCPUs (AMD EPYC).", "r²SCAN+rVV10 single point of a molecule in the DFT code, with a search for lower electronic states, 4 runs (2 to 4 atoms): 17 to 21 s each on 8 vCPUs (AMD EPYC).", "r²SCAN+rVV10 search for saddles and their ends in the DFT code, with the learned potential PET-MAD choosing the steps (153 atoms): 6,403 s on 16 vCPUs (AMD EPYC).", "first guesses at the step's saddles with the learned potential PET-MAD and D3(BJ) (149 atoms): 344 s on 16 vCPUs (Intel Xeon).", "relaxations with a learned potential, and not DFT (149 atoms): 46 s on one shared H100.", "checks of the proposed structures with the learned potential PET-MAD and D3(BJ) (149 atoms): 18 s on 8 vCPUs (Intel Xeon).", "rev-vdW-DF2 single point, with a search for lower electronic states, 3 runs (147 to 153 atoms): 45 to 124 s each on 16 vCPUs (AMD EPYC, Intel Xeon).", "RPBE single point, with a search for lower electronic states, 3 runs (147 to 153 atoms): 22 to 83 s each on 16 vCPUs (AMD EPYC, Intel Xeon).", "HSE06-D3(BJ) single point, with a search for lower electronic states (149 atoms): 507 s on 16 vCPUs (Intel Xeon).", "ωB97M-V single point, with a search for lower electronic states (149 atoms): 575 s on 16 vCPUs (AMD EPYC).", "rev-vdW-DF2 single point of a molecule in the DFT code, with a search for lower electronic states, 3 runs (2 to 4 atoms): 9 to 15 s each on 8 vCPUs (AMD EPYC).", "RPBE single point of a molecule in the DFT code, with a search for lower electronic states, 3 runs (2 to 4 atoms): 6 to 8 s each on 8 vCPUs (AMD EPYC).", "HSE06-D3(BJ) single point of a molecule in the DFT code, with a search for lower electronic states, 3 runs (2 to 4 atoms): 10 to 13 s each on 8 vCPUs (AMD EPYC).", "ωB97M-V single point of a molecule in the DFT code, with a search for lower electronic states, 3 runs (2 to 4 atoms): 30 to 43 s each on 8 vCPUs (AMD EPYC).", "HSE06-D3(BJ) single point, with a search for lower electronic states, 2 runs (147 to 153 atoms): 12 to 22 s each on one H200.", "ωB97M-V single point, with a search for lower electronic states, 2 runs (147 to 153 atoms): 26 to 27 s each on one H200.", "rev-vdW-DF2 single points on 5 structures in the DFT code, with a search for lower electronic states (153 atoms): 188 s on 16 vCPUs (AMD EPYC).", "RPBE single points on 5 structures in the DFT code, with a search for lower electronic states (153 atoms): 129 s on 16 vCPUs (AMD EPYC).", "HSE06-D3(BJ) single points on 5 structures in the DFT code, with a search for lower electronic states (153 atoms): 77 s on one H100.", "ωB97M-V single points on 5 structures in the DFT code, with a search for lower electronic states (153 atoms): 184 s on one H100.", "r²SCAN+rVV10 force constants by finite differences in the DFT code, 7 runs (147 to 153 atoms): 337 to 766 s each on 16 vCPUs (AMD EPYC).", "r²SCAN+rVV10 force constants by finite differences in the DFT code, 3 runs (2 to 4 atoms): 25 to 72 s each on 8 vCPUs (AMD EPYC).", "search for adsorbed complexes with the learned potential PET-MAD and D3(BJ), 2 runs (153 atoms): 1,346 to 1,602 s each on 16 vCPUs (AMD EPYC).", "single points of a molecule or a capped cluster in HSE06-D3(BJ), ωB97M-V, r²SCAN+rVV10, in a triple-zeta basis, in the DFT code, 12 runs (2 to 18 atoms): 3 to 18 s each on 8 vCPUs (AMD EPYC, AMD EPYC 9755, Intel Xeon).", "CCSD(T) of a molecule or a capped cluster in a triple-zeta basis, with MP2 in a quadruple-zeta one, in the DFT code, 9 runs (12 to 18 atoms): 19 to 65 s each on 16 vCPUs (AMD EPYC, AMD EPYC 9755).", "CCSD(T) of a molecule or a capped cluster in a triple-zeta basis, with MP2 in a quadruple-zeta one, in the DFT code, 3 runs (2 to 4 atoms): 4 s each on 8 vCPUs (AMD EPYC)."]}